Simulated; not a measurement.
{"material": "amorphous SiO₂/largely crystalline HfO₂ with an oxide layer of 75% Ta and 25% Dy", "family": "dipole layers between amorphous silica and largely crystalline hafnia", "design": {"dopant": "Dy", "codopant": "Ta", "share": 75}, "added_cations_1e14_per_cm2": {"Dy": 1.81, "Ta": 5.44}, "method": "Learned potentials made this structure. NEP89 quenched the two films, and PET-MAD relaxed them, and then, with every mass set to 25 u, melted the middle of the stack at 5000 K, held it at 3200 K for 4.5 ps, cooled it to 1400 K in 9 ps and then to 100 K, and relaxed it. r²SCAN in our DFT code at 500 eV (PAW, Γ point, dipole correction) then relaxed it for up to 12 steps, towards 0.12 eV/Å. Atoms tagged 0 stayed where the potentials put them, and those tagged 2 moved as one body. The undoped stacks' and crystalline oxides' values were calculated beforehand in our DFT code, with the same PAW files. A threshold shift is the vacuum step of a blank, which is the same stack with a layer of HfO₂, less this stack's. The learned potential is poor for open 4f shells, so it melted Y in place of Dy, and only the DFT relaxation tells the two apart. There Dy is trivalent, with its 4f electrons held in the core, so their levels are left out of the gap.", "check_against_measurements": "This method missed its check: for six elements, differences between mean shifts were 0.32 V off, where 0.25 was allowed and predicting no change gives 0.44. That supports a large change's direction, and not its size. The other quantities are unchecked. Measured with Dy alone, in other stacks: about −0.25 V from a 1 nm cap, of which an unknown share reached the interface (Van Elshocht et al., Journal of Vacuum Science and Technology B 27, 209, 2009).", "limits": "There is no silicon channel, gate metal or fixed charge, and the layer was put at the interface by hand. The potentials have no explicit long-range electrostatics. PET-MAD's energies favour large dipoles more than r²SCAN's do, so it probably exaggerates differences between layers. The slab's free faces can set its gap. The melt's height is fixed by an assumed volume for each oxide, which the added thickness mostly repeats.", "note": "This is one small glass. Its step scatters from glass to glass by 0.6 to 1.2 V, depending on the layer, so only the mean of many is a prediction. A state's shares are as our DFT code divides it among the atoms, and another division would give other shares.", "caution": "Some of these results are doubtful; see the notes after them.", "zero_of_the_shifts": "The blank only adds HfO₂ to HfO₂, which should shift nothing, yet its vacuum step lies 0.26 ± 0.05 V from that of the stack with no layer, for an unknown cause. So the zero of these shifts is unsure by about that much, and those from the blank were mostly more negative than the measured ones. This layer's mean shift is negative from the blank and positive from the stack with no layer, so the calculation doesn't show which way it moves a threshold.", "threshold_shift_of_all_cells_V": {"mean": -0.129, "standard_error": 0.079, "cells": 127, "mean_from_the_stack_with_no_layer": 0.136}, "r2SCAN": {"vacuum_step_hafnia_less_silica_eV": -1.748, "slab_gap_eV": 4.335, "highest_filled_state_shares": {"O": 0.95, "Si": 0.0, "Hf": 0.04, "Ta": 0.0, "Dy": 0.0}, "lowest_empty_state_shares": {"O": 0.39, "Si": 0.0, "Hf": 0.61, "Ta": 0.0, "Dy": 0.0}, "threshold_shift_V": 0.326, "largest_force_left_eV_per_angstrom": 0.08, "dopants": {"Dy": {"effective_coordination_number": 6.13, "oxygen_bond_angstrom": 2.328, "share_of_its_oxygens_on_Si": 0.27, "share_of_its_oxygens_on_Hf": 0.27}, "Ta": {"effective_coordination_number": 5.02, "oxygen_bond_angstrom": 1.938, "share_of_its_oxygens_on_Si": 0.38, "share_of_its_oxygens_on_Hf": 0.27}}, "Si_O_Si_bridges": 41, "oxygens_on_one_Si": 14, "O_O_bonds": 0}, "structure_from_the_learned_potentials": {"cell_angstrom": [10.5, 10.5, 30.0], "elements": "O O Si O O O O O O Si Si O Si Si Si O O O Si O O O Si O O O Si Si O O Si O O O Si O Si O O Si O O O O O Si O Si O Si Si O O Si Si Si O O O O O Si O O O O Si Si O O O O Hf Hf O Hf O O Hf O Hf O O Hf Hf O Hf O Hf O O O O O O Hf O O O O O Hf O Hf O O Hf Hf O O Hf O O O O O O O O O Hf O O O O Hf O O Hf Hf Hf O O Hf O Hf Hf O O O O O Hf O O Ta O Dy O Ta O Dy O O O O O O O Ta O O O O O Ta O Ta Ta O", "tags": "10000100011111010100010000011110100100011101110110011100100100010010101011121212111122212122221111112211112121212221212212112212111122222222112211111111111111111111111111", "positions_angstrom": [[5.279, 4.424, 10.364], [2.27, 1.735, 8.608], [4.449, 5.534, 6.411], [8.019, 7.15, 5.418], [8.524, 3.012, 6.643], [8.906, 5.446, 10.739], [5.318, 6.712, 5.67], [0.569, 9.319, 8.858], [6.514, 10.289, 7.908], [2.983, 0.812, 9.762], [4.374, 5.394, 11.28], [5.593, 8.609, 9.741], [4.246, 5.469, 14.034], [2.385, 0.956, 12.713], [6.81, 8.898, 8.726], [8.184, 1.592, 13.714], [5.598, 1.404, 6.045], [8.317, 9.045, 9.364], [6.651, 0.181, 6.31], [6.735, 7.722, 7.616], [9.37, 0.597, 8.062], [3.245, 8.458, 11.521], [8.494, 4.187, 7.755], [1.124, 5.967, 8.534], [9.398, 8.479, 7.109], [2.342, 7.92, 7.387], [1.857, 1.486, 7.02], [9.593, 3.995, 10.398], [5.168, 6.824, 11.535], [7.973, 7.151, 14.991], [7.67, 2.577, 12.519], [7.057, 4.287, 8.456], [5.08, 3.486, 17.562], [2.818, 5.676, 6.317], [5.484, 4.293, 8.8], [2.974, 6.407, 13.661], [4.62, 2.615, 6.543], [8.17, 0.663, 5.874], [8.886, 5.684, 7.339], [4.817, 8.378, 11.138], [4.325, 4.58, 12.675], [4.021, 1.059, 12.879], [1.88, 10.378, 6.789], [1.794, 8.317, 15.238], [5.734, 6.212, 14.238], [1.379, 5.71, 10.148], [4.791, 5.529, 8.006], [3.708, 4.1, 16.86], [10.091, 0.933, 15.3], [1.972, 9.331, 8.022], [1.638, 6.504, 7.067], [0.692, 4.288, 10.63], [2.084, 1.077, 11.102], [5.17, 0.758, 11.772], [9.27, 1.555, 6.739], [6.573, 7.714, 5.996], [0.681, 6.899, 11.009], [0.367, 1.914, 6.462], [4.869, 4.063, 5.811], [7.106, 3.912, 13.238], [4.868, 2.918, 8.145], [9.285, 6.987, 6.457], [3.149, 9.836, 9.014], [6.476, 1.681, 11.853], [9.59, 3.572, 8.783], [6.321, 9.27, 5.524], [8.493, 0.902, 15.135], [9.541, 9.507, 8.365], [4.518, 0.988, 10.303], [3.066, 2.214, 6.223], [2.962, 5.634, 10.524], [0.346, 6.641, 6.065], [4.764, 4.489, 20.462], [8.406, 4.119, 20.41], [10.111, 3.001, 20.743], [3.22, 0.749, 23.045], [3.097, 5.317, 17.726], [8.469, 9.841, 22.566], [8.261, 9.733, 20.487], [6.718, 7.436, 24.579], [9.733, 4.198, 17.233], [1.693, 0.034, 18.809], [5.375, 9.653, 15.866], [6.894, 9.897, 17.11], [10.219, 5.997, 23.056], [3.215, 4.623, 24.53], [8.473, 3.332, 24.152], [8.003, 4.474, 16.046], [4.971, 8.584, 24.15], [3.268, 0.484, 20.972], [1.471, 7.113, 22.764], [4.968, 1.868, 22.759], [4.97, 7.115, 22.761], [3.217, 9.873, 24.513], [3.168, 3.339, 20.283], [1.882, 9.535, 20.452], [1.404, 7.715, 19.474], [2.633, 2.933, 16.583], [6.465, 8.653, 20.334], [10.218, 9.403, 17.285], [10.218, 7.435, 24.579], [3.22, 5.996, 23.056], [6.772, 0.594, 20.997], [1.269, 4.044, 20.533], [0.22, 3.65, 15.604], [10.095, 6.339, 17.038], [6.718, 5.999, 23.053], [6.595, 2.382, 18.172], [10.223, 2.183, 24.572], [5.696, 0.504, 18.483], [8.47, 8.587, 24.151], [1.787, 10.018, 13.13], [8.474, 4.591, 22.573], [1.474, 1.867, 22.754], [1.465, 9.839, 22.566], [6.436, 3.243, 20.04], [6.722, 9.879, 24.522], [5.16, 6.075, 19.124], [4.975, 9.84, 22.567], [10.224, 4.625, 24.53], [5.042, 10.171, 20.366], [3.219, 2.179, 24.579], [6.836, 5.652, 20.995], [7.04, 8.049, 17.634], [4.965, 4.589, 22.573], [4.969, 3.332, 24.154], [2.43, 0.399, 15.993], [6.72, 4.626, 24.524], [3.3, 6.931, 18.916], [6.976, 6.964, 19.32], [10.25, 6.654, 19.069], [3.726, 8.641, 20.094], [8.468, 7.116, 22.762], [10.221, 0.748, 23.046], [6.719, 2.186, 24.575], [1.47, 8.583, 24.15], [6.719, 0.75, 23.047], [3.222, 7.433, 24.582], [10.219, 9.877, 24.521], [8.471, 1.867, 22.759], [10.255, 5.666, 20.925], [3.164, 5.856, 20.843], [1.472, 3.332, 24.152], [1.47, 4.588, 22.571], [7.519, 1.428, 16.397], [1.224, 2.046, 15.619], [8.877, 7.936, 19.814], [6.398, 8.455, 14.041], [4.111, 4.613, 15.368], [3.366, 9.301, 15.875], [9.232, 5.434, 13.479], [10.016, 8.007, 15.587], [3.973, 8.693, 14.117], [0.255, 7.681, 13.378], [8.352, 0.175, 18.692], [8.418, 5.525, 18.914], [1.748, 2.032, 13.758], [5.574, 9.62, 12.033], [8.833, 2.912, 11.39], [7.6, 5.346, 14.493], [10.278, 10.374, 20.478], [8.054, 7.806, 12.334], [0.584, 4.694, 18.742], [8.035, 9.796, 15.219], [8.446, 3.107, 18.484], [2.197, 8.139, 13.236], [0.182, 1.994, 17.556], [10.38, 0.348, 18.392], [9.488, 6.72, 12.112], [3.526, 8.253, 17.406]]}, "structure_after_r2SCAN": {"cell_angstrom": [10.5, 10.5, 30.0], "elements": "O O Si O O O O O O Si Si O Si Si Si O O O Si O O O Si O O O Si Si O O Si O O O Si O Si O O Si O O O O O Si O Si O Si Si O O Si Si Si O O O O O Si O O O O Si Si O O O O Hf Hf O Hf O O Hf O Hf O O Hf Hf O Hf O Hf O O O O O O Hf O O O O O Hf O Hf O O Hf Hf O O Hf O O O O O O O O O Hf O O O O Hf O O Hf Hf Hf O O Hf O Hf Hf O O O O O Hf O O Ta O Dy O Ta O Dy O O O O O O O Ta O O O O O Ta O Ta Ta O", "tags": "10000100011111010100010000011110100100011101110110011100100100010010101011121212111122212122221111112211112121212221212212112212111122222222112211111111111111111111111111", "positions_angstrom": [[5.305, 4.397, 10.367], [2.27, 1.735, 8.608], [4.449, 5.534, 6.411], [8.019, 7.15, 5.418], [8.524, 3.012, 6.643], [8.979, 5.496, 10.704], [5.318, 6.712, 5.67], [0.569, 9.319, 8.858], [6.514, 10.289, 7.908], [3.047, 0.821, 9.733], [4.436, 5.402, 11.273], [5.57, 8.602, 9.69], [4.45, 5.552, 14.012], [2.538, 1.002, 12.676], [6.81, 8.898, 8.726], [8.388, 1.575, 13.612], [5.598, 1.404, 6.045], [8.316, 9.044, 9.365], [6.651, 0.181, 6.31], [6.735, 7.722, 7.616], [9.37, 0.597, 8.062], [3.324, 8.48, 11.506], [8.494, 4.187, 7.755], [1.124, 5.967, 8.534], [9.398, 8.479, 7.109], [2.342, 7.92, 7.387], [1.857, 1.486, 7.02], [9.648, 4.032, 10.375], [5.243, 6.829, 11.492], [8.165, 7.192, 14.922], [7.785, 2.583, 12.488], [7.057, 4.287, 8.456], [5.439, 3.539, 17.524], [2.818, 5.676, 6.317], [5.484, 4.293, 8.8], [3.157, 6.481, 13.698], [4.62, 2.615, 6.543], [8.17, 0.663, 5.874], [8.886, 5.684, 7.339], [4.884, 8.383, 11.119], [4.426, 4.619, 12.685], [4.173, 1.071, 12.818], [1.88, 10.378, 6.789], [2.011, 8.429, 15.202], [5.939, 6.306, 14.118], [1.445, 5.712, 10.124], [4.791, 5.529, 8.006], [4.063, 4.145, 16.832], [10.386, 1.032, 15.202], [1.972, 9.331, 8.022], [1.638, 6.504, 7.067], [0.748, 4.306, 10.613], [2.187, 1.115, 11.083], [5.293, 0.762, 11.696], [9.27, 1.555, 6.739], [6.573, 7.714, 5.996], [0.769, 6.939, 10.942], [0.367, 1.914, 6.462], [4.869, 4.063, 5.811], [7.244, 3.904, 13.253], [4.868, 2.918, 8.145], [9.285, 6.987, 6.457], [3.149, 9.836, 9.014], [6.595, 1.687, 11.813], [9.59, 3.572, 8.783], [6.321, 9.27, 5.524], [8.8, 0.96, 15.035], [9.541, 9.507, 8.365], [4.604, 0.979, 10.24], [3.066, 2.214, 6.223], [3.019, 5.632, 10.522], [0.346, 6.641, 6.065], [5.195, 4.569, 20.304], [8.85, 4.223, 20.28], [10.573, 3.11, 20.617], [3.682, 0.84, 22.899], [3.471, 5.339, 17.74], [8.932, 9.932, 22.42], [8.692, 9.824, 20.348], [7.18, 7.527, 24.433], [10.064, 4.362, 17.111], [2.126, 0.098, 18.658], [5.676, 9.725, 15.767], [7.201, 9.988, 16.992], [10.681, 6.088, 22.91], [3.678, 4.714, 24.384], [8.935, 3.423, 24.006], [8.26, 4.54, 15.988], [5.433, 8.675, 24.004], [3.714, 0.573, 20.828], [1.933, 7.204, 22.618], [5.43, 1.958, 22.613], [5.432, 7.206, 22.615], [3.679, 9.964, 24.367], [3.597, 3.437, 20.165], [2.331, 9.629, 20.307], [1.839, 7.793, 19.383], [2.983, 3.001, 16.504], [6.904, 8.743, 20.219], [10.623, 9.412, 17.227], [10.68, 7.526, 24.433], [3.682, 6.087, 22.91], [7.224, 0.693, 20.854], [1.702, 4.171, 20.374], [0.558, 3.778, 15.508], [10.415, 6.455, 16.901], [7.181, 6.09, 22.907], [7.016, 2.472, 18.076], [10.685, 2.273, 24.426], [6.094, 0.605, 18.385], [8.932, 8.678, 24.005], [1.94, 10.072, 13.122], [8.937, 4.682, 22.427], [1.936, 1.958, 22.608], [1.927, 9.93, 22.42], [6.876, 3.342, 19.937], [7.184, 9.97, 24.376], [5.599, 6.18, 18.989], [5.437, 9.931, 22.421], [10.686, 4.716, 24.384], [5.485, 10.26, 20.25], [3.682, 2.27, 24.433], [7.299, 5.752, 20.853], [7.442, 8.154, 17.511], [5.427, 4.68, 22.427], [5.431, 3.423, 24.008], [2.734, 0.496, 15.863], [7.182, 4.717, 24.378], [3.731, 7.018, 18.817], [7.408, 7.062, 19.191], [10.676, 6.781, 18.924], [4.177, 8.742, 19.928], [8.93, 7.207, 22.616], [10.684, 0.839, 22.9], [7.182, 2.276, 24.429], [1.932, 8.674, 24.004], [7.182, 0.841, 22.901], [3.684, 7.524, 24.436], [10.681, 9.968, 24.375], [8.933, 1.958, 22.613], [10.701, 5.782, 20.778], [3.621, 5.955, 20.723], [1.934, 3.422, 24.006], [1.932, 4.678, 22.425], [7.836, 1.506, 16.288], [1.534, 2.158, 15.554], [9.3, 8.024, 19.69], [6.624, 8.509, 13.95], [4.463, 4.719, 15.366], [3.647, 9.382, 15.774], [9.384, 5.467, 13.399], [10.205, 8.121, 15.5], [4.204, 8.763, 14.036], [0.421, 7.706, 13.334], [8.76, 0.265, 18.559], [8.844, 5.621, 18.775], [1.964, 2.139, 13.673], [5.702, 9.627, 11.953], [8.914, 2.945, 11.356], [7.778, 5.386, 14.443], [10.719, 10.457, 20.335], [8.218, 7.902, 12.278], [0.949, 4.804, 18.59], [8.373, 9.845, 15.154], [8.872, 3.192, 18.379], [2.342, 8.194, 13.239], [0.585, 2.041, 17.439], [10.794, 0.399, 18.272], [9.619, 6.773, 12.049], [3.866, 8.282, 17.259]]}, "notes_on_the_results": {"known_limit": "Where our DFT code holds a lanthanide's 4f shell in the core, it uses pslibrary's PAW files with an added f projector. That projector was set by agreement with VASP, so a repeat in VASP isn't wholly independent. "}, "run_times": ["melt and quench of 2 cells with the learned potential PET-MAD, 64 runs (170 atoms): 2,599 to 6,915 s each on 4 vCPUs (AMD EPYC, Intel Xeon).", "r²SCAN relaxation in our DFT code, 128 runs (170 atoms): 125 to 1,267 s each on 16 vCPUs (AMD EPYC, Intel Xeon).", "HSE06 single point in our DFT code, 4 runs (170 atoms): 543 to 1,200 s each on 16 vCPUs (AMD EPYC, Intel Xeon)."]}